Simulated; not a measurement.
{"formula": "BaHfSi3O9", "space_group": "P-6c2", "property": "point defect", "of": {"defect": "Ba vacancy"}, "method": {"name": "DD-RSH-CAM supercell at one k-point, with the atoms held where r²SCAN left them after a search in PBEsol, and corrected for its size", "program": "VASP 6.6.1, with our DFT code for the band gap and the permittivities, and pydefect 0.10.1 for the correction", "known_error": "This sort of defect wasn't checked systematically, but donors' levels deeper than 0.1 eV were 0.4 eV from measured ones on average, and anion vacancies' 0.2 eV."}, "notes": ["Charges from +2 to −2 were calculated, in a supercell of 84 atoms whose images lie 10.0 Å apart. There, at one mean-value k-point, away from Γ, VASP relaxed nine defect structures with PBEsol, and then, with r²SCAN, the best at each charge that the defect held. A relaxation stops, often at its first step in the second functional, once it is predicted to gain under 4 meV more in the first or 8 meV in the second, and that gain is counted. One that runs out of steps may have up to 50 meV left. The size correction (after Kumagai and Oba) uses a static permittivity of 8.5 to 8.9 by axis.", "At a charge of 0 or above, the vacancy's holes can bond the anions around it in many ways. So further starting structures brought those anions together, or moved one towards the empty site. The most promising new structures, if any, were also relaxed in r²SCAN, and count where it finds them clearly lower. A still lower one isn't ruled out.", "The remaining notes are on the crystal's structure and ground state.", "The gap in r²SCAN is typically 20 to 30% too narrow, by our tests."], "caution": "Some of these results are doubtful; see the notes after them.", "structure": {"cell": {"a": 6.772, "c": 10.021}, "sites": [["Ba", "2a", 0, 0, 0], ["Hf", "2c", "1/3", "2/3", 0], ["Si", "6k", 0.4443, 0.0529, 0.25], ["O", "6k", 0.4202, 0.2827, 0.25], ["O", "12l", 0.0869, 0.4081, 0.1165]], "relaxed_in": "r²SCAN", "starting_structure": "a calculated one from the Materials Project"}, "values": {"host_band_gap_eV": 8.83, "stable_charges": [0, -1, -2], "further_charges_may_be_stable": true, "transition_levels": [{"charges": "0/-1", "above_valence_band_eV": null, "below_conduction_band_eV": null}, {"charges": "-1/-2", "above_valence_band_eV": 2.77, "below_conduction_band_eV": 6.06}]}, "ground_state": {"method": "r²SCAN", "program": "our DFT code", "energy_above_hull_meV_per_atom": 0, "magnetic_order": "none"}, "notes_on_the_results": {"notes": ["VASP then ran DD-RSH-CAM on two of the defect's structures and on the perfect cell, with the atoms held. Those are the states that were stable in r²SCAN or might become so, and the hybrid hasn't tested any other charge. The valence-band top is the perfect cell's highest level, moved by r²SCAN's step from its k-point to the true top, and the gap of 8.8 eV is DD-RSH-CAM's by our DFT code. These values leave out spin–orbit coupling, which hardly changes the ground state's gap. DD-RSH-CAM's share of exact exchange falls from 100% at short range to 36% at long range, which is the inverse of the crystal's electronic permittivity, and is half way between at 0.3 Å. Where a band edge is made of d levels whose shell isn't full, DD-RSH-CAM's gap can be far too wide: by 1 to 3 eV in the monoxides from MnO to NiO (Liu et al., 2020, J. Phys.: Condens. Matter 32, 015502). In our tests it is 0.7 eV too wide in TiO₂, whose shell is empty, and in LiCoO₂, whose cobalt has no moment, it is 6.5 eV where HSE06 gives 4.2.", "As the Fermi level rises through the gap, the defect's charge goes from 0 to −1, then −2. (0/−1) isn't settled: at a charge of 0, a further hole may well be held like the one before it, but this method can't show by how much. (−1/−2) lies 2.77 eV above the valence-band top and 6.06 eV below the conduction-band bottom. It isn't known whether the defect can turn positive.", "Counting from the valence-band top, the study from r²SCAN's energies, in HSE06's gap of 6.5 eV, has (0/−1) not settled; (−1/−2) at 1.80 eV. That puts (−1/−2) 4.67 eV below HSE06's conduction-band bottom. That study's energy at a charge of −1 isn't plain r²SCAN's, whose self-interaction tends to spread a carrier. The trapped hole's energy is taken from its orbital, as calculated in the same structure without that carrier.", "At a charge of −2, its 6 nearest O (at first 2.78 Å away) move about 0.15 Å outwards. At a charge of −1, with one unpaired electron and 83% of the atoms' spin on one O, its 6 nearest O (at first 2.78 Å away) move about 0.15 Å outwards.", "At a charge of −1, DD-RSH-CAM leaves a force of 1.5 eV/Å, net of any in the perfect cell, on an atom, so that state might gain up to some tenths of an eV by relaxing. With self-interaction taken out, the study in r²SCAN traps a hole 1.80 eV from the valence-band top, at a charge of −1. Methods can differ by half an eV or more on such a carrier, even on one structure."]}, "run_times": {"this_property": ["Our DFT code, r²SCAN DFPT permittivity and Born charges with their ground state (28 atoms, 48 k-points, further k-points of its own for the field's response): 22 s on 16 vCPUs (AMD EPYC).", "Our DFT code, RPA@r²SCAN dielectric matrix at one q-point with its ground state (28 atoms, 4 k-points, 1,660 empty bands, 150 eV screening cutoff): 65 s on 16 vCPUs (AMD EPYC).", "Our DFT code, DD-RSH-CAM single point (28 atoms, 18 k-points): 81 s on 16 vCPUs (AMD EPYC).", "Our DFT code, DD-RSH-CAM's screened stand-in single point with band energies (28 atoms, 18 k-points, bands at 1 k-point): 77 s on 16 vCPUs (AMD EPYC).", "Our DFT code, r²SCAN single point (28 atoms, 48 k-points): 12 s on 4 vCPUs (AMD EPYC 9R45).", "Our DFT code, HSE06 single point with band energies (28 atoms, 18 k-points, bands at 1 k-point): 69 s on 16 vCPUs (AMD EPYC).", "Our DFT code, r²SCAN single point with band energies (28 atoms, 75 k-points, bands at 4 k-points): 25 s on 4 vCPUs (AMD EPYC).", "Our DFT code, r²SCAN DFPT Γ-point phonons, permittivity and Born charges with their ground state (28 atoms, 48 k-points, further k-points of its own for the field's response): 93 s on 16 vCPUs (AMD EPYC).", "pydefect, finite-size charge corrections, 11 runs: 2 to 4 s each on 4 vCPUs (AMD EPYC), summing to 25 s.", "Its runs, timed or not, include those on the perfect crystal, and the semilocal search for the defect's structures."]}}